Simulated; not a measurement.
{"formula": "BaMg2P2", "space_group": "P-3m1", "property": "point defect", "of": {"defect": "K on Ba's site"}, "method": {"name": "DD-RSH-CAM supercell at one k-point, with the atoms held where r²SCAN+rVV10 left them after a search in PBEsol, and corrected for its size", "program": "VASP 6.6.1, with our DFT code for the band gap and the permittivities, and pydefect 0.10.1 for the correction", "known_error": "Four deep acceptors' levels were 0.4 to 1.2 eV deeper than measured."}, "notes": ["Charges from +3 to −1 were calculated, in a supercell of 50 atoms whose images lie 10.7 Å apart. There, at one mean-value k-point, away from Γ, VASP relaxed 17 defect structures with PBEsol, and then, with r²SCAN+rVV10, the best at each charge that the defect held. A relaxation stops, often at its first step in the second functional, once it is predicted to gain under 4 meV more in the first or 8 meV in the second, and that gain is counted. One that runs out of steps may have up to 50 meV left. The size correction (after Kumagai and Oba) uses a static permittivity of 13.3 to 15.6 by axis.", "Only the nearest neighbours are listed, so longer bonds may be left out.", "A shallow level's depth isn't the hybrid's own, since the model takes its mass and permittivity from the study in r²SCAN.", "The remaining notes are on the crystal's structure and ground state.", "The gap in r²SCAN+rVV10 is typically 20 to 30% too narrow, by our tests."], "caution": "Some of these results are doubtful; see the notes after them.", "structure": {"cell": {"a": 4.354, "c": 7.581}, "sites": [["Ba", "1a", 0, 0, 0], ["Mg", "2d", "1/3", "2/3", 0.3772], ["P", "2d", "1/3", "2/3", 0.7231]], "relaxed_in": "r²SCAN+rVV10", "starting_structure": "a calculated one from the Materials Project"}, "values": {"host_band_gap_eV": 1.99, "stable_charges": [0, -1], "transition_levels": [{"charges": "0/-1", "above_valence_band_eV": 0.05, "below_conduction_band_eV": 1.94, "kind": "shallow acceptor"}]}, "ground_state": {"method": "r²SCAN+rVV10", "program": "our DFT code", "energy_above_hull_meV_per_atom": 0, "magnetic_order": "none"}, "notes_on_the_results": {"notes": ["VASP then ran DD-RSH-CAM on two of the defect's structures and on the perfect cell, with the atoms held. Those are the states that were stable in r²SCAN or might become so, and the hybrid hasn't tested any other charge. The valence-band top is the perfect cell's highest level, moved by r²SCAN's step from its k-point to the true top, and the gap of 2.0 eV is DD-RSH-CAM's by our DFT code. DD-RSH-CAM's share of exact exchange falls from 100% at short range to 14% at long range, which is the inverse of the crystal's electronic permittivity, and is half way between at 0.4 Å.", "As the Fermi level rises through the gap, the defect's charge goes from 0 to −1. (0/−1) is shallow: no deeper state of its hole was found, and a hydrogen-like model with a calculated band mass of 0.66 free-electron masses binds it by roughly 0.046 eV. No positive state was found to be stable in the gap.", "Counting from the valence-band top, the study from r²SCAN+rVV10's energies, in HSE06's gap of 1.8 eV, has (0/−1) shallow, about 0.046 eV from the valence-band top by a hydrogen-like model.", "At a charge of −1, it has 6 P at 3.31 Å and 6 Mg at 3.78 Å, where Ba had 6 P at 3.27 Å and 6 Mg at 3.81 Å.", "In DD-RSH-CAM some of the charge is in a band at a charge of 0, so that state is left out.", "These further numbers aren't settled. A state at a charge of 0 isn't counted, since some of the charge is in a band. If it is counted, then by DD-RSH-CAM's own states, at 0 and −1, (0/−1) lies 0.16 eV above the valence-band top. The energy of so spread a hole depends on the cell. At its one k-point, the perfect crystal's highest filled level lies 0.26 eV below the valence-band top, and the hole gains up to 0.23 eV by exchange with itself."]}, "run_times": {"this_property": ["Our DFT code, r²SCAN DFPT permittivity and Born charges with their ground state (5 atoms, 144 k-points, further k-points of its own for the field's response): 28 s on 4 vCPUs (AMD EPYC).", "Our DFT code, RPA@r²SCAN dielectric matrix at one q-point with its ground state (5 atoms, 4 k-points, 1,117 empty bands, 150 eV screening cutoff): 8 s on 16 vCPUs (AMD EPYC).", "Our DFT code, DD-RSH-CAM single point (5 atoms, 144 k-points): 21 s on 16 vCPUs (AMD EPYC).", "Our DFT code, r²SCAN single point, 2 runs (5 atoms): 5 s (81 k-points) and 7 s (375 k-points) on 4 vCPUs (AMD EPYC).", "Our DFT code, r²SCAN single point with band energies, 4 runs (5 atoms): from 4 s (81 k-points, bands at 12 k-points) to 7 s (81 k-points, bands at 68 k-points) on 4 vCPUs (AMD EPYC), summing to 23 s.", "Our DFT code, HSE06 single point (5 atoms, 144 k-points): 18 s on 16 vCPUs (AMD EPYC).", "Our DFT code, r²SCAN DFPT Γ-point phonons, permittivity and Born charges with their ground state (5 atoms, 144 k-points, further k-points of its own for the field's response): 20 s on 16 vCPUs (AMD EPYC).", "pydefect, finite-size charge corrections, 23 runs: 2 to 3 s each on 4 vCPUs, summing to 47 s.", "Its runs, timed or not, include those on the perfect crystal, and the semilocal search for the defect's structures."]}}